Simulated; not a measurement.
{"formula": "Ti4CP2", "space_group": "Pbam", "property": "electric field gradients and quadrupole couplings", "method": {"name": "r²SCAN", "program": "dft", "known_error": "In our tests on 74 crystals, 83 quadrupole couplings of various elements lay typically 10% from the measured ones, and within 25% four times in five, though small ones can be far off."}, "notes": ["The gradients are for atoms at rest. Vzz is the tensor's principal value of largest size. A coupling is the size of eQVzz/h, for the isotope's tabulated quadrupole moment Q (Stone, IAEA, INDC(NDS)-0833, 2021). A site's number counts its element's sites in the structure's order."], "caution": "Some of these results are doubtful; see the notes after them.", "structure": {"cell": {"a": 6.12, "b": 9.69, "c": 3.381}, "sites": [["Ti", "4g", 0.1204, 0.1949, 0], ["Ti", "4h", 0.216, 0.9449, 0.5], ["C", "2a", 0, 0, 0], ["P", "4h", 0.0844, 0.675, 0.5]], "relaxed_in": "r²SCAN", "starting_structure": "a calculated one from the Alexandria database"}, "values": {"sites": {"Ti1": {"Vzz_1e21_V_per_m2": -4.5, "asymmetry": 0.08, "Vzz_axis": "towards a neighbouring C", "isotope": "49Ti", "quadrupole_coupling_size_MHz": 26.9, "highest_NQR_line_MHz": 5.75}, "Ti2": {"Vzz_1e21_V_per_m2": -2.44, "asymmetry": 0.24, "Vzz_axis": "at 53° to its shortest bond (to C)", "isotope": "49Ti", "quadrupole_coupling_size_MHz": 14.6, "highest_NQR_line_MHz": 3.11}, "C": {"Vzz_1e21_V_per_m2": -1.5, "asymmetry": 0.29}, "P": {"Vzz_1e21_V_per_m2": 2.36, "asymmetry": 0.1}}}, "ground_state": {"method": "r²SCAN", "program": "dft", "energy_above_hull_meV_per_atom": 56, "magnetic_order": "none"}, "notes_on_the_results": {"notes": ["At C and P, a coarser mesh of k-points may change the gradient by up to a quarter, or by 0.04 × 10²¹ V/m² where it is small."]}, "run_times": {"this_property": ["r²SCAN single point with electric field gradients, 2 runs (14 atoms): 5 s (440 k-points) and 23 s (960 k-points) on 16 vCPUs."]}}